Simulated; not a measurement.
{"formula": "SrRhCu", "space_group": "C2/m", "property": "electric field gradients and quadrupole couplings", "method": {"name": "r²SCAN", "program": "dft", "known_error": "In our tests on 74 crystals, none a known magnet or with a U, 83 quadrupole couplings lay typically 10% from the measured ones, but small ones can be far off, and in four salts with nearly degenerate d orbitals Fe's Mössbauer splittings were mostly 1.6 to 3 times too large."}, "notes": ["The gradients are for atoms at rest. Vzz is the tensor's principal value of largest size. A coupling is the size of eQVzz/h, for the isotope's tabulated quadrupole moment Q (Stone, IAEA, INDC(NDS)-0833, 2021).", "The gradients are those of the magnetic state, whose order, uneven filling of the orbitals or slight distortion can give a site a gradient or an asymmetry that the structure's symmetry forbids. Where it makes a site's atoms differ, the largest is given. An NQR line leaves out the hyperfine field of that order, which would split it."], "caution": "Some of these results are doubtful; see the notes after them.", "values": {"sites": {"Sr": {"Vzz_1e21_V_per_m2": -7.69, "asymmetry": 0.63, "isotope": "87Sr", "quadrupole_coupling_size_MHz": 56.7, "highest_NQR_line_MHz": 9.14}, "Rh": {"Vzz_1e21_V_per_m2": -3.13, "asymmetry": 0.62}, "Cu": {"Vzz_1e21_V_per_m2": 3.79, "asymmetry": 0.46, "Vzz_axis": "at 83° to its shortest bond (to Cu)", "isotope": "63Cu", "quadrupole_coupling_size_MHz": 20.2, "highest_NQR_line_MHz": 10.4}}}, "structure": {"cell": {"a": 11.027, "b": 4.16, "c": 6.011, "beta": 111.44}, "sites": [["Sr", "4i", 0.1092, 0, 0.3029], ["Rh", "4i", 0.3977, 0, 0.3068], ["Cu", "4i", 0.2134, 0, 0.8883]], "relaxed_in": "r²SCAN", "starting_structure": "a calculated one from the Alexandria database"}, "ground_state": {"method": "r²SCAN", "program": "dft", "energy_above_hull_meV_per_atom": 59, "magnetic_order": "ferromagnetic", "kind_of_order_is_decided_in_this_method": false}, "notes_on_the_results": {"notes": ["By Löwdin's projections, Cu's d orbitals hold 9.72 electrons, and dxy + dx²−y² − (dxz + dyz)/2 − dz² is −0.08, with z along the axis of Vzz. These counts move charge from anions to cations, so they compare only between sites with like neighbours, and to about 0.03 electron. A positive imbalance makes Vzz more positive, but uneven p orbitals, which aren't counted, often outweigh it.", "At Sr and Rh, a coarser mesh of k-points may change the gradient by up to a quarter, or by 0.04 × 10²¹ V/m² where it is small.", "The remaining notes are on the crystal's structure and ground state.", "Another structure of this formula, one from Alexandria in space group Imma, lies 44 meV per atom below the crystal.", "The magnetic order is undecided, since the lowest states are too close to rank with confidence. DFT often gives a metal weak moments that the real one lacks, so this one's may not be real."]}, "run_times": {"this_property": ["r²SCAN single point with electric field gradients, 2 runs (6 atoms, spin-polarised): 92 s (1,485 k-points) and 2.5 min (3,402 k-points) on 16 vCPUs (AMD EPYC).", "r²SCAN single point (6 atoms, 672 k-points, spin-polarised): 41 s on 16 vCPUs (AMD EPYC).", "Together these used 75 vCPU-minutes."]}}